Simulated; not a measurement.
{"formula": "K2LiInBi2", "space_group": "Ibam", "property": "phonon spectrum", "method": {"name": "harmonic phonons by finite displacements in r²SCAN+rVV10", "program": "The DFT code for the forces and phonopy 4.13 for the interpolation, with our own scripts for the force constants and sums", "known_error": "In our tests of r²SCAN on insulators without moments, the highest optical frequency at Γ, without any longitudinal shift, was typically 1.3% from the measured one (91 crystals) and the entropy at 298 K 1.2% (62), with nine in ten within about 6 and 4%, but one soft polar mode was 30% too low."}, "notes": ["The force constants are from frozen waves at 5 distinct wavevectors, on a superlattice that is at least 13 Å across.", "The LO–TO splitting is from Born charges and ε∞ found by perturbation theory with r²SCAN.", "The sums over the modes are given whether or not the crystal survives to each temperature, and leave out anharmonicity and thermal expansion.", "An instability between the calculated wavevectors could be missed, as could a weak one to a uniform strain.", "The Debye temperature is that of a Debye spectrum with the same mean frequency, and can lie far from the usual one, which rests on the sound waves.", "The dispersion's lines are in the reciprocal axes of the conventional cell, and run from Γ up to the wave that doubles the primitive cell. A point with * is interpolated, which is least sure for the lowest branches, and can make a real mode imaginary. At ζ = 0 the longitudinal modes have their shift for that direction.", "Wavevectors q are in the reciprocal axes of the conventional cell. After ≡ comes the shortest equivalent one.", "The vibrations are calculated without spin–orbit coupling, which can shift them with such heavy atoms.", "The remaining notes are on the crystal's structure and ground state.", "Without spin–orbit coupling, the gap in r²SCAN+rVV10 of a compound of Pb, Bi or Po can be far wider than the real one, as it is in PbTe and Bi₂Te₃.", "With spin–orbit coupling a gap in r²SCAN+rVV10 is usually too narrow, so it needn't be nearer the real one than the gap without."], "values": {"has_imaginary_modes": false, "highest_frequency_cm-1": 286, "optical_frequencies_at_gamma_cm-1": [43, 49, 51, 53, 53, 54, 60, 68, 85, 90, 91, 96, 97, 98, 99, 102, 103, 108, 112, 112, 112, 114, 117, 120, 128, 146, 147, 217, 244, 256, 260, 271, 286], "frequencies_at_zone_boundary_cm-1": {"q = (0, 0, 1) ≡ (0, 1, 0)": [17, 19, 38, 43, 48, 49, 50, 58, 60, 61, 75, 79, 80, 81, 96, 96, 99, 100, 103, 104, 108, 111, 111, 114, 117, 120, 129, 129, 144, 146, 216, 244, 258, 262, 271, 285], "q = (1/2, 1/2, 0)": [31, 33, 35, 43, 49, 50, 53, 62, 64, 65, 69, 81, 86, 92, 92, 92, 94, 98, 98, 104, 105, 111, 116, 116, 118, 120, 121, 138, 140, 151, 216, 244, 260, 264, 266, 273], "q = (0, 1/2, 1/2)": [31, 31, 38, 38, 46, 46, 56, 56, 60, 60, 80, 80, 88, 88, 89, 89, 101, 101, 103, 103, 107, 107, 115, 115, 122, 122, 135, 135, 136, 136, 241, 241, 252, 252, 270, 270], "q = (1/2, 0, 1/2)": [37, 37, 44, 44, 45, 45, 49, 49, 67, 67, 82, 82, 85, 85, 90, 90, 96, 96, 98, 98, 109, 109, 117, 117, 124, 124, 136, 136, 142, 142, 240, 240, 250, 250, 281, 281]}, "dispersion_cm-1": {"(ζ, 0, 0)": {"ζ = 0": [0, 0, 0, 43, 49, 51, 53, 53, 54, 60, 68, 85, 90, 91, 96, 97, 98, 99, 102, 103, 108, 112, 112, 114, 115, 117, 120, 140, 146, 147, 217, 245, 260, 268, 271, 286], "ζ = 1/2*": [31, 35, 37, 38, 49, 51, 53, 63, 64, 65, 69, 82, 88, 88, 89, 93, 96, 100, 100, 101, 105, 110, 117, 117, 117, 119, 123, 139, 139, 150, 216, 244, 260, 264, 266, 273], "ζ = 1": [17, 19, 38, 43, 48, 49, 50, 58, 60, 61, 75, 79, 80, 81, 96, 96, 99, 100, 103, 104, 108, 111, 111, 114, 117, 120, 129, 129, 144, 146, 216, 244, 258, 262, 271, 285]}, "(0, ζ, 0)": {"ζ = 0": [0, 0, 0, 43, 49, 51, 53, 53, 54, 60, 68, 85, 90, 91, 97, 98, 99, 102, 103, 108, 111, 112, 112, 112, 117, 119, 120, 128, 146, 147, 217, 245, 256, 260, 271, 286], "ζ = 1/2*": [12, 13, 25, 43, 48, 51, 52, 54, 57, 62, 71, 82, 84, 88, 96, 97, 99, 103, 103, 106, 107, 109, 111, 116, 117, 119, 125, 128, 145, 147, 217, 244, 257, 261, 271, 285], "ζ = 1": [17, 19, 38, 43, 48, 49, 50, 58, 60, 61, 75, 79, 80, 81, 96, 96, 99, 100, 103, 104, 108, 111, 111, 114, 117, 120, 129, 129, 144, 146, 216, 244, 258, 262, 271, 285]}, "(0, 0, ζ)": {"ζ = 0": [0, 0, 0, 43, 49, 51, 53, 53, 54, 60, 68, 85, 91, 91, 96, 97, 98, 99, 102, 108, 112, 112, 112, 114, 117, 120, 125, 128, 146, 147, 223, 245, 256, 260, 271, 286], "ζ = 1/2*": [30, 31, 38, 41, 42, 48, 57, 57, 58, 61, 80, 81, 85, 86, 89, 94, 96, 100, 102, 103, 108, 109, 114, 117, 121, 122, 135, 136, 136, 136, 240, 242, 251, 252, 270, 270], "ζ = 1": [17, 19, 38, 43, 48, 49, 50, 58, 60, 61, 75, 79, 80, 81, 96, 96, 99, 100, 103, 104, 108, 111, 111, 114, 117, 120, 129, 129, 144, 146, 216, 244, 258, 262, 271, 285]}}, "density_of_states": {"bin_width_cm-1": 20, "percent_of_modes": [1, 7, 15, 7, 20, 18, 10, 5, 0, 0, 1, 2, 7, 6, 1]}, "mean_frequency_cm-1": 115, "mean_frequency_by_element_cm-1": {"K": 102, "Li": 251, "In": 104, "Bi": 66}, "debye_temperature_of_the_mean_frequency_K": 221, "widest_gap_cm-1": 65, "branch_groups": [{"branches": 30, "range_cm-1": [0, 151], "kinetic_energy_percent": {"Bi": 40, "K": 40, "In": 20}}, {"branches": 6, "range_cm-1": [216, 286], "kinetic_energy_percent": {"Li": 97}}], "zero_point_energy_meV_per_atom": 21.4, "vibrational_free_energy_meV_per_atom": {"50 K": 20, "100 K": 12, "200 K": -17, "298 K": -58, "600 K": -227, "1000 K": -511}, "vibrational_entropy_J_per_K_mol_atoms": {"50 K": 8.8, "100 K": 20.1, "200 K": 35.1, "298 K": 44.5, "600 K": 61.7, "1000 K": 74.3}, "isochoric_heat_capacity_J_per_K_mol_atoms": {"50 K": 12.8, "100 K": 19.5, "200 K": 23.2, "298 K": 24.1, "600 K": 24.7, "1000 K": 24.9}, "isochoric_specific_heat_at_298_K_J_per_g_K": 0.234, "mean_on_site_force_constant_N_per_m": {"K": 25, "Li": 26, "In": 83, "Bi": 68}, "rms_displacement_along_one_axis_at_298_K_Å": {"K": 0.161, "Li": 0.167, "In": 0.129, "Bi": 0.131}, "rms_displacement_along_one_axis_at_0_K_Å": {"K": 0.068, "Li": 0.101, "In": 0.043, "Bi": 0.039}, "rms_displacement_by_axis_at_298_K_Å": {"K": {"a": 0.149, "b": 0.166, "c": 0.166}, "Li": {"a": 0.164, "b": 0.169, "c": 0.169}, "In": {"a": 0.129, "b": 0.136, "c": 0.122}, "Bi": {"a": 0.124, "b": 0.141, "c": 0.127}}}, "structure": {"cell": {"a": 6.879, "b": 16.38, "c": 7.041}, "sites": [["K", "8j", 0.2469, 0.1695, 0], ["Li", "4a", 0, 0, 0.25], ["In", "4b", 0.5, 0, 0.25], ["Bi", "8j", 0.2468, 0.3954, 0]], "relaxed_in": "r²SCAN+rVV10", "starting_structure": "a calculated one from the Alexandria database"}, "ground_state": {"method": "r²SCAN+rVV10", "program": "dft", "energy_above_hull_meV_per_atom": 0, "magnetic_order": "none"}, "notes_on_the_results": {"notes": ["The optical frequencies at Γ are without the shift of the longitudinal modes, which takes none above the highest.", "The zone's boundary is listed only where a wave doubles the cell. The softest mode there has 70% of its kinetic energy on Bi and 21% on In, and moves the atoms mostly along c.", "The remaining notes are on the crystal's structure and ground state.", "Spin–orbit coupling takes the ground state's density of states at the Fermi level from 0.00 to 0.03 per eV per atom."]}, "run_times": {"this_property": ["r²SCAN+rVV10 single point, 49 runs: from 17 s (12 atoms, 192 k-points) to 2.8 min (24 atoms, 96 k-points) on 16 vCPUs, summing to 73 min.", "r²SCAN DFPT permittivity and Born charges with their ground state (12 atoms, 120 k-points, further k-points of its own for the field's response): 2.1 min on 16 vCPUs (Intel Xeon).", "phonopy, phonon spectrum and thermal properties from given force constants (12 atoms): 3 s on 4 vCPUs (AMD EPYC).", "phonopy, phonon density of states from given force constants (12 atoms): 2 s on 4 vCPUs (AMD EPYC).", "phonopy, phonon dispersion from given force constants (12 atoms): 2 s on 4 vCPUs (AMD EPYC).", "Together these used 20 vCPU-hours."]}}